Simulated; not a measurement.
{"formula": "Zr6PdAl2", "space_group": "P-62m", "property": "optical response and colour of a metal", "method": {"name": "r²SCAN", "program": "dft", "known_error": "In our tests on 21 metals, its reflectance near 633 nm missed the measured one by 4 percentage points in the median, but by 19 to 28 in copper, TiN and AuAl₂, and in an earlier test by 38 in VN."}, "notes": ["The spectrum is that of independent particles, without local fields or spin–orbit coupling. The free electrons' damping isn't calculated, but taken as 0.1 eV. The transitions between bands are smeared by 0.1 eV, and their lifetimes, which would smooth peaks and dips, are left out.", "A reflectance is a flat surface's at normal incidence, and the colour is that of its mirror reflection in daylight. They and ε are means over polarisations. The film is free-standing and has that mean ε, and the sunlight is AM1.5G. The sphere is far smaller than the wavelength, and a value for a range is a mean over photon energy.", "The lowest plasmon is taken as the first energy at which ε₁ rises through zero with an ε₂ under 2, or under 5 if that zero is sharp. The strongest peak of energy loss can lie far higher. Over 8 eV ε₁ often grazes zero, so the plasmon can be many eV wide, and another zero could have counted. Its energy hasn't been tested against measurement."], "structure": {"cell": {"a": 8.021, "c": 3.378}, "sites": [["Zr", "3f", 0.4024, 0, 0], ["Zr", "3g", 0.7337, 0, 0.5], ["Pd", "1a", 0, 0, 0], ["Al", "2d", "1/3", "2/3", 0.5]], "relaxed_in": "r²SCAN", "starting_structure": "a calculated one from the Alexandria database"}, "values": {"unscreened_plasma_energy_of_free_electrons_eV": 3.78, "least_unscreened_plasma_energy_over_polarisations_eV": 2.46, "polarisation_of_plasmon_and_onset": "along c", "lowest_plasmon_eV": 15.43, "interband_onset_eV": null, "reflectance_percent": {"450 nm": 57, "550 nm": 54, "633 nm": 56, "650 nm": 56}, "permittivity_at_633_nm": {"ε1": 2.5, "ε2": 26}, "interband_ε2": {"0.5 eV": 51, "0.75 eV": 31, "1 eV": 23, "1.25 eV": 19, "1.5 eV": 24, "2 eV": 25, "3 eV": 13, "5 eV": 8.1}, "colour_CIELAB": {"L*": 80, "a*": 0, "b*": -1, "C*": 1}, "sunlight_absorbed_by_an_opaque_piece_percent": 42, "daylight_through_a_10_nm_film_percent": 19, "width_of_hyperbolic_range_eV": 0.0, "absorption_of_a_small_sphere_in_water_um2_per_um3": {"400 to 700 nm": 14, "700 to 1350 nm": 5.1}, "mean_interband_ε2_from_800_to_2500_nm": 27}, "ground_state": {"method": "r²SCAN", "program": "dft", "energy_above_hull_meV_per_atom": 22, "magnetic_order": "none"}, "notes_on_the_results": {"notes": ["The free electrons' plasma energy is 3.78 eV (2.5 across c and 5.6 along c). The plasmon is given for light polarised along c, where the crystal conducts best. That polarisation's ε₁ first rises through zero at 1.49 eV, but with an ε₂ of 17 that is too damped to count as a plasmon. The lowest zero that is sharp, or has little loss, is the plasmon at 15.43 eV.", "Up to 8 eV, the mean ε₂ of the transitions between bands has a local peak of 26 at 1.9 eV. For light polarised along c, the ε₂ of the transitions between bands is already over 1 at 0.3 eV, the lowest energy that is looked at, so no onset is given. A clear window, in which it stays under 1 just above the plasmon, is looked for only where the plasmon lies under 5 eV.", "The absorption of a small sphere of it in water has no strong, clear peak between 0.5 and 5 eV, but rises to 66 μm² per μm³ by 5 eV. The sphere's plasmon needs ε₁ near −3.5 and a small ε₂.", "From 0.53 eV to 1.49 eV, ε₁ is negative for one polarisation and positive for another, and that is the widest of several such stretches. But to count as hyperbolic it has to be larger in size than ε₂ in both, and no such range is 0.05 eV wide. Within that stretch it comes nearest at 1.24 eV, where ε is 12 + 22i across c and −9.2 + 16i along c."]}, "run_times": {"this_property": ["r²SCAN single point with independent-particle optics (9 atoms, 468 k-points, 140 bands, k·p interpolation between the k-points): 1.8 min on 4 vCPUs (AMD EPYC)."]}}